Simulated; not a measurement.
{"formula": "La2Ni4GaSn3", "space_group": "P-4m2", "property": "Mössbauer parameters", "of": {"nucleus": "119Sn"}, "method": {"name": "r²SCAN", "program": "dft", "known_error": "In our tests its isomer shifts missed 27 measured ones by 0.12 mm/s on average, and its splittings were typically a quarter off, and too large for tin(II)."}, "notes": ["The parameters are for atoms at rest. Velocities are for the γ ray of 23.87 keV. The splitting has the sign of eQVzz, for the excited level's tabulated quadrupole moment Q of −132 mb (Stone, IAEA, INDC(NDS)-0833, 2021). A site's number counts its element's sites in the structure's order.", "The isomer shift is against CaSnO₃ or SnO₂, from the density at the nucleus by a straight line that is fitted to the measured shifts of 27 sites. How well it ranks similar crystals hasn't been tested.", "Spin–orbit coupling is left out, which can move the gradients at and beside Sn. In our tests it moved some heavy elements' by next to nothing, and Bi's in Bi₂Se₃ by over half."], "structure": {"cell": {"a": 4.403, "c": 10.129}, "sites": [["La", "2g", 0, 0.5, 0.2484], ["Ni", "1a", 0, 0, 0], ["Ni", "1b", 0.5, 0.5, 0], ["Ni", "2g", 0, 0.5, 0.6227], ["Ga", "1c", 0.5, 0.5, 0.5], ["Sn", "1d", 0, 0, 0.5], ["Sn", "2g", 0, 0.5, 0.8735]], "relaxed_in": "r²SCAN", "starting_structure": "a calculated one from the Alexandria database"}, "values": {"sites": {"Sn1": {"isomer_shift_mm_per_s": 1.7, "quadrupole_splitting_mm_per_s": 0.83, "Vzz_1e21_V_per_m2": -9.97, "asymmetry": 0, "Vzz_axis": "along c"}, "Sn2": {"isomer_shift_mm_per_s": 1.71, "quadrupole_splitting_mm_per_s": -0.14, "Vzz_1e21_V_per_m2": 1.67, "asymmetry": 0.18, "Vzz_axis": "along c (towards a neighbouring Ni)"}}, "mean_isomer_shift_mm_per_s": 1.71}, "ground_state": {"method": "r²SCAN", "program": "dft", "energy_above_hull_meV_per_atom": 16, "magnetic_order": "none"}, "notes_on_the_results": {"notes": ["By Löwdin's projections, Sn1's valence shell holds 1.33 s and 2.90 p electrons, of which the p orbital along the axis of Vzz holds 1.07 electrons, and the two across it 0.92 each on average; Sn2's valence shell holds 1.41 s and 3.11 p electrons, of which the p orbital along the axis of Vzz holds 1.02 electrons, and the two across it 1.05 each on average. These counts move charge from anions to cations, so they compare only between sites with like neighbours, and to about 0.03 electron. In our tests an imbalance of under 0.2 electron followed the gradient poorly. In a few test crystals an s electron was worth about +3.6 mm/s of shift, and a p electron −0.4."]}, "run_times": {"this_property": ["r²SCAN single point with electric field gradients (10 atoms, 2,028 k-points): 54 s on 16 vCPUs (AMD EPYC).", "r²SCAN single point with electric field gradients (10 atoms, 968 k-points): 81 s on 4 vCPUs (AMD EPYC).", "r²SCAN single point (10 atoms, 432 k-points): 54 s on 4 vCPUs (AMD EPYC).", "Together these used 23 vCPU-minutes."]}}